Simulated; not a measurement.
{"material": "Au₃Cu on GaAs(001)", "family": "metallic compounds on III–V and II–VI semiconductors", "design": {"semiconductor": "GaAs", "face": "(001)", "contact": "Au3Cu"}, "name": "Au₃Cu on GaAs(001)", "semiconductor": "GaAs", "semiconductor_face": "(001)", "contact": "Au3Cu", "contact_structure": "relaxed from COD 1510492", "contact_space_group": "Pm-3m", "spin": "none, so any magnetic order is left out", "terminating_element": null, "segregated_element": null, "method": "Periodic cells of alternating semiconductor and contact, each with two interfaces and its own orientation of the contact, which takes the strain. The learned potential PET-MAD chose each cell's endings and arrangement. Our DFT code then relaxed all but the semiconductor's middle in r²SCAN (PAW, 480 eV). A barrier joins r²SCAN's Fermi level to the bulk's HSE06 band edges through the electrostatic potential in that middle, with spin–orbit coupling in the valence edge. It and the interface energy are means of the cell's two interfaces. The interface energy is against the bulk semiconductor and the strained contact, whose strain energy is the learned potential's, at the chemical potentials given, which are in the middle of any range that is left free, and against the pure element for any added atoms. That with no reservoir has each cell at the potentials that favour it least, of those that the two crystals allow. A relaxation has settled once its forces are under 0.12 eV/Å and the next step promises under 0.03 eV, or once they are under 0.35 eV/Å and two steps have gained under 0.03 eV.", "check_against_measurements": {"summary": "This method failed its comparison with measurements on such contacts. Against 47 published barriers of cleanly laid contacts on III–V crystals, nearly all pure metals and two on an antimony-covered face, it was 0.30 eV off (root mean square), and 0.19 eV too low on average. The difference between two contacts on one crystal was 0.22 eV off, which is worse than the 0.17 eV of predicting none, though the difference between two semiconductors under one metal did beat that. These compounds, the ordered alloys and interface energies are unchecked. So these values are this method's, and aren't known to be a real contact's.", "properties": {}}, "notes": ["arsenic's chemical potential is against its layers as r²SCAN relaxed them, which lie much further apart than in grey arsenic", "every interface is clean and at 0 K; the search lets the outer 3 to 4 Å of each crystal mix, which for a reactive metal can take up most or all of the contact, as that may be only 11 Å thick", "the search is short and can miss the lowest arrangement, and the barriers have no image lowering or band bending", "the k-mesh is shifted to leave out the zone's centre, so states at a band's very edge aren't sampled; a negative barrier means that the Fermi level lies in the band, and its size is rough", "VASP supplied the band edges' small steps from the k-mesh to the true extrema, and the spin–orbit shift"], "caution": "Some of these results are doubtful; see the notes after them.", "electron_barrier_eV": 0.73, "hole_barrier_eV": 0.49, "hse06_band_gap_eV": 1.23, "interface_energy_J_per_m2": 0.63, "interface_energy_with_no_reservoir_J_per_m2": 0.89, "values_are": "means over the cells", "cells_without_a_result": 0, "barrier_standard_error_eV": 0.08, "barrier_standard_error_is": "from the 0.14 eV by which such a contact's cells usually scatter", "chemical_potentials_against_the_elements_eV": {"Ga": -0.45, "As": -0.45, "Au": -0.01, "Cu": -0.05}, "cells": [{"contact_face": "(100)", "contact_strains_percent": [-0.0, -0.0], "area_angstrom2": 64.3, "formula": "As28Au44Cu12Ga32", "electron_barrier_eV": 0.77, "hole_barrier_eV": 0.45, "interface_energy_J_per_m2": 0.49, "k_mesh": [4, 4, 1], "largest_force_eV_per_angstrom": 0.02, "relaxation_settled": true, "thickest_mixed_layer_angstrom": 0.0, "contact_atoms": 56, "contact_atoms_over_3.6_angstrom_from_the_semiconductors": 40, "structure_from_the_learned_potential": {"lattice_angstrom": [[8.019, 0.0, 0.0], [0.0, 8.019, 0.0], [-1.999, 2.019, 35.868]], "species": ["Cu", "Cu", "Cu", "Cu", "Au", "Au", "Au", "Au", "Au", "Au", "Au", "Au", "Au", "Au", "Au", "Au", "Ga", "Ga", "Ga", "Ga", "As", "As", "As", "As", "Ga", "Ga", "Ga", "Ga", "As", "As", "As", "As", "Ga", "Ga", "Ga", "Ga", "As", "As", "As", "As", "Ga", "Ga", "Ga", "Ga", "As", "As", "As", "As", "Ga", "Ga", "Ga", "Ga", "As", "As", "As", "As", "Ga", "Ga", "Ga", "Ga", "As", "As", "As", "As", "Ga", "Ga", "Ga", "Ga", "As", "As", "As", "As", "Ga", "Ga", "Ga", "Ga", "Au", "Au", "Au", "Au", "Au", "Au", "Au", "Au", "Au", "Au", "Au", "Au", "Cu", "Cu", "Cu", "Cu", "Au", "Au", "Au", "Au", "Au", "Au", "Au", "Au", "Cu", "Au", "Cu", "Au", "Cu", "Au", "Cu", "Au", "Au", "Au", "Au", "Au", "Au", "Au", "Au", "Au"], "cartesian_positions_angstrom": [[4.006, 8.01, -13.911], [4.005, 4.0, -13.91], [-0.005, -0.009, -13.909], [-0.004, 4.001, -13.911], [2.0, 1.992, -13.89], [6.011, 6.001, -13.89], [6.011, 1.991, -13.89], [2.001, 6.0, -13.89], [2.002, -0.014, -11.955], [6.011, 3.996, -11.954], [6.008, -0.014, -11.954], [1.999, 3.996, -11.954], [-0.004, 6.001, -11.691], [-0.004, 1.989, -11.691], [4.005, 1.991, -11.691], [4.005, 5.999, -11.691], [2.003, 6.005, -10.01], [6.013, 1.995, -10.01], [6.013, 6.005, -10.01], [2.003, 1.995, -10.01], [6.016, 4.001, -8.527], [6.017, 8.01, -8.526], [2.006, 4.0, -8.528], [2.006, 8.011, -8.527], [-0.0, 4.008, -7.092], [0.001, 8.018, -7.09], [4.01, 4.008, -7.092], [4.011, -0.002, -7.092], [4.01, 6.012, -5.673], [4.011, 2.003, -5.673], [8.021, 6.011, -5.673], [8.02, 2.004, -5.673], [6.015, 2.005, -4.253], [6.015, 6.015, -4.253], [2.005, 2.005, -4.253], [2.005, 6.015, -4.253], [6.015, 4.01, -2.835], [6.015, 0.0, -2.835], [2.005, 4.01, -2.835], [2.005, 0.0, -2.835], [0.0, 0.0, -1.418], [0.0, 4.01, -1.418], [4.01, 0.0, -1.418], [4.01, 4.01, -1.418], [0.0, 2.005, 0.0], [0.0, 6.015, 0.0], [4.01, 2.005, 0.0], [4.01, 6.015, 0.0], [2.005, 6.015, 1.418], [2.005, 2.005, 1.418], [6.015, 6.015, 1.418], [6.015, 2.005, 1.418], [2.005, 0.0, 2.835], [2.005, 4.01, 2.835], [6.015, 0.0, 2.835], [6.015, 4.01, 2.835], [4.01, 4.01, 4.253], [4.01, 0.0, 4.253], [8.019, 4.01, 4.253], [8.019, 0.0, 4.253], [4.007, 6.014, 5.671], [4.008, 2.004, 5.671], [8.019, 6.014, 5.671], [8.018, 2.004, 5.671], [2.003, 2.008, 7.088], [6.013, 6.016, 7.087], [6.012, 2.007, 7.087], [2.003, 6.017, 7.088], [6.012, 4.01, 8.523], [6.011, 8.02, 8.523], [2.003, 4.01, 8.524], [2.002, 8.021, 8.522], [-0.004, 0.008, 10.003], [4.006, 4.018, 10.003], [4.006, 0.008, 10.003], [-0.004, 4.018, 10.003], [4.01, 2.011, 11.682], [0.0, 6.021, 11.682], [0.0, 2.011, 11.682], [4.011, 6.021, 11.682], [2.005, 0.007, 11.946], [2.005, 4.017, 11.946], [6.015, 4.017, 11.947], [6.015, 0.007, 11.947], [0.002, 4.014, 13.882], [4.01, 4.014, 13.882], [4.01, 0.004, 13.882], [0.002, 8.023, 13.882], [2.004, 6.021, 13.905], [6.014, 6.021, 13.905], [6.014, 2.012, 13.905], [2.004, 2.011, 13.904], [2.005, 4.014, 15.907], [4.009, 2.008, 15.914], [2.005, 0.004, 15.907], [4.01, 6.017, 15.914], [6.015, 4.014, 15.906], [-0.0, 2.008, 15.913], [6.015, 0.004, 15.906], [-0.0, 6.017, 15.915], [2.005, 2.009, 17.931], [4.011, 4.012, 17.932], [2.006, 6.019, 17.931], [4.011, 0.002, 17.932], [6.015, 2.009, 17.931], [0.001, 4.011, 17.932], [6.015, 6.019, 17.931], [0.0, 0.003, 17.932], [2.006, 4.011, 19.949], [4.011, 2.005, 19.956], [2.006, 0.001, 19.949], [4.011, 6.015, 19.956], [6.016, 4.011, 19.948], [0.002, 2.005, 19.957], [6.016, 0.002, 19.948], [0.001, 6.015, 19.955]]}, "structure_relaxed_in_r2scan": {"lattice_angstrom": [[8.019, 0.0, 0.0], [0.0, 8.019, 0.0], [-2.0, 2.024, 35.826]], "species": ["Cu", "Cu", "Cu", "Cu", "Au", "Au", "Au", "Au", "Au", "Au", "Au", "Au", "Au", "Au", "Au", "Au", "Ga", "Ga", "Ga", "Ga", "As", "As", "As", "As", "Ga", "Ga", "Ga", "Ga", "As", "As", "As", "As", "Ga", "Ga", "Ga", "Ga", "As", "As", "As", "As", "Ga", "Ga", "Ga", "Ga", "As", "As", "As", "As", "Ga", "Ga", "Ga", "Ga", "As", "As", "As", "As", "Ga", "Ga", "Ga", "Ga", "As", "As", "As", "As", "Ga", "Ga", "Ga", "Ga", "As", "As", "As", "As", "Ga", "Ga", "Ga", "Ga", "Au", "Au", "Au", "Au", "Au", "Au", "Au", "Au", "Au", "Au", "Au", "Au", "Cu", "Cu", "Cu", "Cu", "Au", "Au", "Au", "Au", "Au", "Au", "Au", "Au", "Cu", "Au", "Cu", "Au", "Cu", "Au", "Cu", "Au", "Au", "Au", "Au", "Au", "Au", "Au", "Au", "Au"], "cartesian_positions_angstrom": [[4.009, 8.008, -13.9], [4.009, 3.998, -13.899], [-0.001, -0.012, -13.899], [-0.001, 3.998, -13.9], [2.004, 1.992, -13.887], [6.014, 6.001, -13.887], [6.014, 1.992, -13.887], [2.004, 6.001, -13.887], [2.005, -0.011, -11.968], [6.015, 3.999, -11.968], [6.013, -0.011, -11.968], [2.003, 3.999, -11.968], [-0.0, 6.004, -11.645], [-0.0, 1.993, -11.646], [4.009, 1.995, -11.645], [4.009, 6.003, -11.646], [2.004, 6.01, -10.017], [6.014, 2.0, -10.017], [6.014, 6.01, -10.017], [2.004, 2.0, -10.017], [6.015, 4.006, -8.535], [6.015, 8.016, -8.534], [2.005, 4.006, -8.535], [2.005, 8.016, -8.534], [0.0, 4.008, -7.104], [0.001, 8.018, -7.103], [4.01, 4.008, -7.104], [4.01, -0.002, -7.103], [4.01, 6.013, -5.675], [4.01, 2.004, -5.675], [8.02, 6.013, -5.675], [8.02, 2.004, -5.675], [6.015, 2.005, -4.253], [6.015, 6.015, -4.253], [2.005, 2.005, -4.253], [2.005, 6.015, -4.253], [6.015, 4.01, -2.835], [6.015, 0.0, -2.835], [2.005, 4.01, -2.835], [2.005, 0.0, -2.835], [0.0, 0.0, -1.418], [0.0, 4.01, -1.418], [4.01, 0.0, -1.418], [4.01, 4.01, -1.418], [0.0, 2.005, 0.0], [0.0, 6.015, 0.0], [4.01, 2.005, 0.0], [4.01, 6.015, 0.0], [2.005, 6.015, 1.418], [2.005, 2.005, 1.418], [6.015, 6.015, 1.418], [6.015, 2.005, 1.418], [2.005, 0.0, 2.835], [2.005, 4.01, 2.835], [6.015, 0.0, 2.835], [6.015, 4.01, 2.835], [4.01, 4.01, 4.253], [4.01, 0.0, 4.253], [8.019, 4.01, 4.253], [8.019, 0.0, 4.253], [4.009, 6.015, 5.675], [4.009, 2.005, 5.675], [8.02, 6.015, 5.675], [8.02, 2.005, 5.675], [2.004, 2.007, 7.104], [6.014, 6.016, 7.104], [6.014, 2.007, 7.104], [2.004, 6.016, 7.104], [6.016, 4.012, 8.535], [6.015, 8.021, 8.534], [2.006, 4.012, 8.535], [2.006, 8.021, 8.535], [0.001, 0.005, 10.018], [4.01, 4.015, 10.018], [4.01, 0.005, 10.018], [0.001, 4.015, 10.018], [4.012, 2.01, 11.647], [0.002, 6.02, 11.647], [0.002, 2.01, 11.647], [4.012, 6.02, 11.647], [2.007, 0.006, 11.973], [2.007, 4.015, 11.973], [6.017, 4.015, 11.973], [6.017, 0.006, 11.973], [0.003, 4.015, 13.894], [4.012, 4.014, 13.894], [4.012, 0.005, 13.894], [0.003, 8.024, 13.894], [2.007, 6.02, 13.906], [6.017, 6.02, 13.906], [6.017, 2.011, 13.906], [2.007, 2.011, 13.906], [2.008, 4.014, 15.897], [4.013, 2.009, 15.916], [2.008, 0.005, 15.897], [4.013, 6.019, 15.916], [6.018, 4.014, 15.896], [0.003, 2.009, 15.916], [6.018, 0.005, 15.896], [0.003, 6.019, 15.916], [2.008, 2.011, 17.918], [4.014, 4.014, 17.918], [2.008, 6.02, 17.918], [4.014, 0.004, 17.918], [6.018, 2.011, 17.918], [0.004, 4.013, 17.918], [6.018, 6.02, 17.918], [0.004, 0.004, 17.918], [2.009, 4.015, 19.92], [4.013, 2.009, 19.938], [2.009, 0.005, 19.92], [4.014, 6.019, 19.938], [6.019, 4.014, 19.919], [0.004, 2.009, 19.939], [6.019, 0.005, 19.92], [0.004, 6.019, 19.938]]}}, {"contact_face": "(100)", "contact_strains_percent": [-0.0, -0.0], "area_angstrom2": 80.4, "formula": "As35Au55Cu15Ga40", "electron_barrier_eV": 0.71, "hole_barrier_eV": 0.52, "interface_energy_J_per_m2": 0.7, "rough_electron_barriers_at_the_semiconductors_upper_and_lower_faces_from_the_field_in_its_middle_eV": [0.82, 0.6], "k_mesh": [4, 4, 1], "largest_force_eV_per_angstrom": 0.036, "relaxation_settled": true, "thickest_mixed_layer_angstrom": 2.1, "contact_atoms": 70, "contact_atoms_over_3.6_angstrom_from_the_semiconductors": 46, "structure_from_the_learned_potential": {"lattice_angstrom": [[4.01, 8.019, 0.0], [-8.019, 4.01, 0.0], [-2.715, 1.348, 36.155]], "species": ["Cu", "Cu", "Cu", "Cu", "Au", "Au", "Cu", "Au", "Au", "Au", "Au", "Au", "Au", "Au", "Au", "Au", "Au", "Au", "Au", "Au", "Ga", "Ga", "Ga", "Ga", "Ga", "As", "As", "As", "As", "As", "Ga", "Ga", "Ga", "Ga", "Ga", "As", "As", "As", "As", "As", "Ga", "Ga", "Ga", "Ga", "Ga", "As", "As", "As", "As", "As", "Ga", "Ga", "Ga", "Ga", "Ga", "As", "As", "As", "As", "As", "Ga", "Ga", "Ga", "Ga", "Ga", "As", "As", "As", "As", "As", "Ga", "Ga", "Ga", "Ga", "Ga", "As", "As", "As", "As", "As", "Ga", "Ga", "Ga", "Ga", "Ga", "As", "As", "As", "As", "As", "Ga", "Ga", "Ga", "Au", "Ga", "Au", "Au", "Au", "Au", "Au", "Au", "Au", "Au", "Au", "Ga", "Au", "Au", "Au", "Au", "Cu", "Cu", "Au", "Cu", "Cu", "Cu", "Au", "Au", "Au", "Au", "Au", "Au", "Au", "Au", "Au", "Au", "Cu", "Au", "Cu", "Au", "Cu", "Au", "Cu", "Au", "Cu", "Au", "Au", "Au", "Au", "Au", "Au", "Au", "Au", "Au", "Au", "Au"], "cartesian_positions_angstrom": [[-0.628, 9.641, -14.114], [-3.865, 7.293, -14.098], [1.734, 6.464, -14.059], [-7.094, 4.852, -14.067], [-4.234, 4.39, -14.132], [-3.479, 10.079, -14.138], [-1.473, 4.036, -14.023], [-1.017, 6.824, -14.077], [-1.758, 1.292, -14.028], [1.163, 3.711, -13.973], [-5.417, 6.05, -12.186], [-5.873, 3.268, -12.15], [-2.718, 5.639, -12.133], [0.539, 8.114, -12.071], [-2.266, 8.449, -12.102], [-5.047, 8.824, -12.076], [-3.103, 2.848, -11.997], [3.319, 7.576, -11.995], [-0.198, 2.366, -11.754], [0.106, 5.32, -11.757], [1.896, 6.048, -10.081], [-1.972, 9.978, -10.02], [-1.612, 5.934, -9.932], [-1.897, 2.03, -9.93], [-6.434, 6.061, -9.912], [2.001, 8.01, -8.564], [-6.053, 3.993, -8.573], [-1.952, 7.983, -8.563], [1.989, 4.05, -8.54], [-1.99, 4.003, -8.464], [-4.01, 7.993, -7.134], [-4.038, 4.032, -7.108], [4.0, 7.984, -7.097], [0.021, 8.039, -7.084], [0.021, 4.013, -7.049], [-4.012, 2.025, -5.685], [-4.013, 6.018, -5.682], [-4.008, 9.992, -5.69], [0.003, 1.981, -5.678], [0.003, 6.03, -5.667], [2.005, 6.015, -4.253], [-2.005, 2.005, -4.253], [-2.005, 6.015, -4.253], [-2.005, 10.024, -4.253], [-6.015, 6.015, -4.253], [2.005, 8.019, -2.835], [-2.005, 4.01, -2.835], [-2.005, 8.019, -2.835], [-6.015, 4.01, -2.835], [2.005, 4.01, -2.835], [-4.01, 8.019, -1.418], [4.01, 8.019, -1.418], [0.0, 4.01, -1.418], [0.0, 8.019, -1.418], [-4.01, 4.01, -1.418], [-4.01, 10.024, 0.0], [0.0, 2.005, 0.0], [0.0, 6.015, 0.0], [-4.01, 2.005, 0.0], [-4.01, 6.015, 0.0], [-2.005, 6.015, 1.418], [-2.005, 10.024, 1.418], [-6.015, 6.015, 1.418], [2.005, 6.015, 1.418], [-2.005, 2.005, 1.418], [-2.005, 8.019, 2.835], [-6.015, 4.01, 2.835], [2.005, 4.01, 2.835], [2.005, 8.019, 2.835], [-2.005, 4.01, 2.835], [0.0, 4.01, 4.253], [0.0, 8.019, 4.253], [-4.01, 4.01, 4.253], [-4.01, 8.019, 4.253], [0.0, 0.0, 4.253], [-0.018, 6.011, 5.669], [-3.999, 2.012, 5.689], [-4.048, 6.006, 5.688], [-3.984, 10.024, 5.662], [0.002, 2.007, 5.671], [2.018, 6.0, 7.038], [-2.036, 6.006, 7.088], [-1.981, 2.051, 7.101], [-1.993, 10.042, 7.113], [-6.056, 5.992, 7.137], [1.985, 8.01, 8.449], [-5.919, 8.032, 8.521], [-2.021, 8.018, 8.535], [-1.986, 4.045, 8.558], [-6.038, 3.984, 8.6], [0.078, 4.364, 9.828], [0.012, 7.86, 9.877], [-4.092, 11.666, 9.9], [-3.979, 4.093, 10.041], [-3.946, 8.067, 10.096], [0.215, 6.129, 11.689], [-4.865, 9.883, 11.694], [-2.67, 6.475, 11.896], [-5.866, 4.199, 11.977], [-2.13, 9.383, 11.979], [-5.394, 6.973, 11.983], [0.603, 9.078, 12.006], [-0.126, 3.327, 12.1], [-0.647, 0.65, 12.115], [-2.746, 3.682, 12.142], [1.766, 7.228, 13.905], [-1.39, 5.067, 13.965], [-4.522, 2.72, 13.975], [-3.809, 8.25, 13.975], [1.458, 4.589, 13.977], [-0.992, 7.784, 13.935], [-6.919, 5.778, 14.071], [-3.37, 11.003, 14.002], [-4.176, 5.439, 14.027], [-1.781, 2.181, 14.055], [-5.366, 7.023, 16.061], [-0.167, 3.396, 16.003], [0.226, 6.185, 16.011], [-2.572, 6.621, 16.013], [-2.154, 9.411, 15.967], [-4.966, 9.821, 16.02], [-0.59, 0.574, 15.987], [0.628, 8.983, 15.936], [-2.961, 3.806, 16.049], [-5.777, 4.189, 16.079], [1.436, 4.613, 18.048], [-6.996, 5.824, 18.047], [-0.967, 7.8, 18.021], [-1.357, 4.995, 18.047], [-3.372, 11.014, 18.029], [-3.745, 8.224, 18.044], [-1.774, 2.189, 18.016], [1.813, 7.406, 18.017], [-4.165, 5.405, 18.048], [-4.566, 2.548, 18.025], [-5.38, 7.014, 20.055], [-0.182, 3.412, 20.121], [0.21, 6.189, 20.085], [-2.576, 6.605, 20.052], [-2.149, 9.417, 20.088], [-4.97, 9.813, 20.038], [-0.567, 0.59, 20.014], [0.632, 9.004, 20.041], [-2.963, 3.791, 20.054], [-5.755, 4.178, 20.033]]}, "structure_relaxed_in_r2scan": {"lattice_angstrom": [[4.01, 8.019, 0.0], [-8.019, 4.01, 0.0], [-2.69, 1.379, 36.168]], "species": ["Cu", "Cu", "Cu", "Cu", "Au", "Au", "Cu", "Au", "Au", "Au", "Au", "Au", "Au", "Au", "Au", "Au", "Au", "Au", "Au", "Au", "Ga", "Ga", "Ga", "Ga", "Ga", "As", "As", "As", "As", "As", "Ga", "Ga", "Ga", "Ga", "Ga", "As", "As", "As", "As", "As", "Ga", "Ga", "Ga", "Ga", "Ga", "As", "As", "As", "As", "As", "Ga", "Ga", "Ga", "Ga", "Ga", "As", "As", "As", "As", "As", "Ga", "Ga", "Ga", "Ga", "Ga", "As", "As", "As", "As", "As", "Ga", "Ga", "Ga", "Ga", "Ga", "As", "As", "As", "As", "As", "Ga", "Ga", "Ga", "Ga", "Ga", "As", "As", "As", "As", "As", "Ga", "Ga", "Ga", "Au", "Ga", "Au", "Au", "Au", "Au", "Au", "Au", "Au", "Au", "Au", "Ga", "Au", "Au", "Au", "Au", "Cu", "Cu", "Au", "Cu", "Cu", "Cu", "Au", "Au", "Au", "Au", "Au", "Au", "Au", "Au", "Au", "Au", "Cu", "Au", "Cu", "Au", "Cu", "Au", "Cu", "Au", "Cu", "Au", "Au", "Au", "Au", "Au", "Au", "Au", "Au", "Au", "Au", "Au"], "cartesian_positions_angstrom": [[-0.625, 9.627, -14.134], [-3.874, 7.281, -14.114], [1.708, 6.456, -14.06], [-7.09, 4.818, -14.078], [-4.227, 4.361, -14.135], [-3.502, 10.063, -14.131], [-1.511, 4.031, -14.017], [-1.044, 6.819, -14.089], [-1.742, 1.268, -14.021], [1.111, 3.726, -13.953], [-5.427, 6.026, -12.199], [-5.878, 3.232, -12.15], [-2.735, 5.66, -12.116], [0.525, 8.114, -12.103], [-2.268, 8.449, -12.082], [-5.05, 8.792, -12.056], [-3.101, 2.841, -11.988], [3.297, 7.535, -11.989], [-0.196, 2.342, -11.743], [0.094, 5.327, -11.736], [1.862, 6.061, -10.063], [-1.916, 9.986, -9.979], [-1.604, 5.958, -9.919], [-1.871, 2.062, -9.905], [-6.459, 6.079, -9.909], [1.997, 8.024, -8.553], [-6.04, 4.018, -8.558], [-1.95, 7.992, -8.53], [2.003, 4.067, -8.526], [-1.992, 4.028, -8.433], [-4.004, 7.999, -7.124], [-4.036, 4.038, -7.093], [4.002, 7.987, -7.102], [0.027, 8.05, -7.071], [0.024, 4.019, -7.045], [-4.012, 2.031, -5.67], [-4.014, 6.024, -5.671], [-4.007, 10.002, -5.684], [0.007, 1.984, -5.674], [0.005, 6.036, -5.658], [2.005, 6.015, -4.253], [-2.005, 2.005, -4.253], [-2.005, 6.015, -4.253], [-2.005, 10.024, -4.253], [-6.015, 6.015, -4.253], [2.005, 8.019, -2.835], [-2.005, 4.01, -2.835], [-2.005, 8.019, -2.835], [-6.015, 4.01, -2.835], [2.005, 4.01, -2.835], [-4.01, 8.019, -1.418], [4.01, 8.019, -1.418], [0.0, 4.01, -1.418], [0.0, 8.019, -1.418], [-4.01, 4.01, -1.418], [-4.01, 10.024, 0.0], [0.0, 2.005, 0.0], [0.0, 6.015, 0.0], [-4.01, 2.005, 0.0], [-4.01, 6.015, 0.0], [-2.005, 6.015, 1.418], [-2.005, 10.024, 1.418], [-6.015, 6.015, 1.418], [2.005, 6.015, 1.418], [-2.005, 2.005, 1.418], [-2.005, 8.019, 2.835], [-6.015, 4.01, 2.835], [2.005, 4.01, 2.835], [2.005, 8.019, 2.835], [-2.005, 4.01, 2.835], [0.0, 4.01, 4.253], [0.0, 8.019, 4.253], [-4.01, 4.01, 4.253], [-4.01, 8.019, 4.253], [0.0, 0.0, 4.253], [-0.02, 6.007, 5.666], [-4.003, 2.012, 5.681], [-4.046, 6.004, 5.681], [-3.985, 10.024, 5.655], [-0.003, 2.008, 5.661], [2.017, 5.987, 7.035], [-2.043, 5.996, 7.089], [-1.987, 2.05, 7.096], [-1.993, 10.045, 7.108], [-6.058, 5.981, 7.125], [1.973, 8.007, 8.421], [-5.93, 8.01, 8.506], [-2.018, 8.019, 8.511], [-1.987, 4.033, 8.548], [-6.058, 3.986, 8.583], [0.068, 4.381, 9.836], [0.01, 7.853, 9.867], [-4.11, 11.685, 9.888], [-4.001, 4.127, 10.017], [-3.946, 8.073, 10.059], [0.223, 6.136, 11.672], [-4.827, 9.888, 11.654], [-2.72, 6.45, 11.85], [-5.847, 4.223, 11.972], [-2.111, 9.362, 11.986], [-5.414, 7.001, 11.972], [0.624, 9.07, 12.006], [-0.143, 3.33, 12.113], [-0.608, 0.64, 12.135], [-2.743, 3.673, 12.104], [1.784, 7.215, 13.895], [-1.425, 5.08, 13.949], [-4.539, 2.712, 13.959], [-3.808, 8.254, 13.961], [1.454, 4.583, 13.98], [-1.01, 7.785, 13.941], [-6.894, 5.8, 14.083], [-3.346, 11.015, 14.008], [-4.173, 5.437, 14.033], [-1.789, 2.157, 14.073], [-5.356, 7.031, 16.072], [-0.176, 3.406, 16.0], [0.22, 6.184, 15.983], [-2.57, 6.632, 16.014], [-2.16, 9.427, 15.966], [-4.971, 9.825, 16.02], [-0.59, 0.58, 15.986], [0.62, 8.98, 15.92], [-2.961, 3.813, 16.041], [-5.765, 4.204, 16.079], [1.446, 4.606, 18.041], [-7.015, 5.843, 18.051], [-0.96, 7.806, 18.01], [-1.34, 5.0, 18.052], [-3.376, 11.034, 18.028], [-3.738, 8.244, 18.042], [-1.777, 2.199, 18.023], [1.798, 7.415, 18.01], [-4.159, 5.416, 18.066], [-4.558, 2.559, 18.026], [-5.374, 7.027, 20.059], [-0.184, 3.426, 20.154], [0.214, 6.191, 20.105], [-2.566, 6.628, 20.05], [-2.142, 9.438, 20.092], [-4.973, 9.828, 20.041], [-0.562, 0.594, 20.024], [0.638, 9.011, 20.042], [-2.952, 3.808, 20.062], [-5.739, 4.188, 20.032]]}}, {"contact_face": "(110)", "contact_strains_percent": [-0.0, -5.7], "area_angstrom2": 64.3, "formula": "As28Au42Cu12Ga33", "electron_barrier_eV": 0.71, "hole_barrier_eV": 0.51, "interface_energy_J_per_m2": 0.71, "k_mesh": [6, 2, 1], "largest_force_eV_per_angstrom": 0.07, "relaxation_settled": true, "thickest_mixed_layer_angstrom": 2.4, "contact_atoms": 54, "contact_atoms_over_3.6_angstrom_from_the_semiconductors": 30, "structure_from_the_learned_potential": {"lattice_angstrom": [[4.01, 4.01, 0.0], [-8.019, 8.019, 0.0], [-4.655, 0.682, 35.852]], "species": ["Au", "Au", "Au", "Au", "Au", "Au", "Cu", "Cu", "Au", "Cu", "Au", "Au", "Au", "Au", "Au", "Au", "Au", "Au", "Ga", "Ga", "Ga", "Ga", "As", "As", "As", "As", "Ga", "Ga", "Ga", "Ga", "As", "As", "As", "As", "Ga", "Ga", "Ga", "Ga", "As", "As", "As", "As", "Ga", "Ga", "Ga", "Ga", "As", "As", "As", "As", "Ga", "Ga", "Ga", "Ga", "As", "As", "As", "As", "Ga", "Ga", "Ga", "Ga", "As", "As", "As", "As", "Ga", "Ga", "Ga", "Ga", "As", "As", "As", "As", "Ga", "Ga", "Ga", "Ga", "Au", "Au", "Au", "Au", "Au", "Au", "Au", "Au", "Cu", "Au", "Cu", "Cu", "Ga", "Au", "Au", "Au", "Au", "Au", "Au", "Cu", "Cu", "Cu", "Au", "Au", "Au", "Au", "Au", "Au", "Au", "Au", "Au", "Cu", "Cu", "Cu", "Au", "Au", "Au"], "cartesian_positions_angstrom": [[-0.006, 2.07, -14.9], [1.966, 4.097, -14.875], [-2.866, 4.784, -14.844], [-5.388, 7.301, -14.856], [-0.769, 6.746, -14.744], [-3.389, 9.351, -14.762], [-0.376, 4.413, -13.444], [-3.139, 7.089, -13.38], [-2.262, 2.494, -13.41], [-5.803, 9.71, -13.37], [-7.718, 7.768, -13.39], [-1.217, 8.83, -13.002], [-2.644, 4.986, -11.966], [1.847, 4.013, -11.962], [-5.321, 7.315, -11.9], [-3.764, 9.528, -11.674], [-0.055, 2.03, -11.678], [-0.199, 6.424, -11.548], [-5.917, 9.974, -10.216], [1.925, 6.023, -10.076], [-2.15, 10.035, -9.862], [-1.887, 5.996, -9.805], [2.02, 3.968, -8.618], [-6.028, 8.08, -8.542], [-1.992, 3.95, -8.496], [-2.006, 8.025, -8.473], [3.976, 4.038, -7.125], [0.054, 3.964, -7.118], [-4.045, 8.043, -7.073], [-3.987, 3.994, -7.052], [0.002, 1.995, -5.666], [0.005, 5.978, -5.68], [-4.012, 6.023, -5.672], [-4.013, 10.052, -5.679], [-6.015, 6.015, -4.253], [2.005, 2.005, -4.253], [2.005, 6.015, -4.253], [-2.005, 6.015, -4.253], [-6.015, 8.019, -2.835], [2.005, 4.01, -2.835], [-2.005, 4.01, -2.835], [-2.005, 8.019, -2.835], [-4.01, 4.01, -1.418], [-4.01, 8.019, -1.418], [4.01, 4.01, -1.418], [0.0, 4.01, -1.418], [-4.01, 6.015, 0.0], [-4.01, 10.024, 0.0], [0.0, 2.005, 0.0], [0.0, 6.015, 0.0], [2.005, 6.015, 1.418], [-2.005, 6.015, 1.418], [-6.015, 6.015, 1.418], [2.005, 2.005, 1.418], [-2.005, 4.01, 2.835], [-2.005, 8.019, 2.835], [-6.015, 8.019, 2.835], [2.005, 4.01, 2.835], [4.01, 4.01, 4.253], [0.0, 4.01, 4.253], [0.0, 8.019, 4.253], [-4.01, 8.019, 4.253], [0.007, 2.006, 5.67], [0.001, 6.014, 5.674], [-4.012, 6.012, 5.675], [-4.019, 10.024, 5.67], [-2.019, 10.034, 7.078], [-2.005, 5.99, 7.091], [2.015, 5.997, 7.083], [2.003, 2.037, 7.105], [-6.069, 8.027, 8.506], [-2.002, 8.018, 8.506], [-1.96, 3.975, 8.525], [2.011, 4.035, 8.559], [-4.073, 8.045, 9.925], [0.044, 7.9, 9.968], [0.003, 0.115, 10.07], [0.021, 3.97, 10.076], [-4.482, 10.066, 11.473], [-3.376, 5.944, 11.423], [-0.59, 6.006, 11.61], [-2.012, 8.647, 11.643], [0.389, 2.057, 11.73], [-5.598, 7.514, 12.043], [-2.193, 3.409, 12.039], [1.901, 4.555, 12.059], [-0.247, 4.235, 13.499], [-7.83, 7.851, 13.586], [-5.817, 9.849, 13.747], [-2.866, 7.152, 13.696], [-4.937, 5.057, 13.852], [-0.459, 6.632, 14.757], [-2.57, 4.656, 14.721], [-5.309, 7.403, 14.925], [1.872, 4.252, 15.017], [-3.32, 9.46, 14.973], [-0.174, 2.169, 15.041], [-7.726, 7.791, 16.451], [-2.412, 2.501, 16.549], [-4.962, 5.044, 16.487], [-5.709, 9.777, 16.463], [-0.42, 4.47, 16.561], [-2.954, 7.054, 16.416], [-3.364, 9.404, 17.976], [-5.361, 7.405, 17.935], [1.987, 4.094, 17.993], [-0.008, 2.087, 18.014], [-0.699, 6.809, 18.007], [-2.72, 4.813, 18.035], [-5.718, 9.739, 19.441], [-0.331, 4.4, 19.503], [-3.08, 7.14, 19.527], [-7.687, 7.758, 19.469], [-2.325, 2.414, 19.501], [-5.079, 5.139, 19.534]]}, "structure_relaxed_in_r2scan": {"lattice_angstrom": [[4.01, 4.01, 0.0], [-8.019, 8.019, 0.0], [-4.63, 0.676, 35.801]], "species": ["Au", "Au", "Au", "Au", "Au", "Au", "Cu", "Cu", "Au", "Cu", "Au", "Au", "Au", "Au", "Au", "Au", "Au", "Au", "Ga", "Ga", "Ga", "Ga", "As", "As", "As", "As", "Ga", "Ga", "Ga", "Ga", "As", "As", "As", "As", "Ga", "Ga", "Ga", "Ga", "As", "As", "As", "As", "Ga", "Ga", "Ga", "Ga", "As", "As", "As", "As", "Ga", "Ga", "Ga", "Ga", "As", "As", "As", "As", "Ga", "Ga", "Ga", "Ga", "As", "As", "As", "As", "Ga", "Ga", "Ga", "Ga", "As", "As", "As", "As", "Ga", "Ga", "Ga", "Ga", "Au", "Au", "Au", "Au", "Au", "Au", "Au", "Au", "Cu", "Au", "Cu", "Cu", "Ga", "Au", "Au", "Au", "Au", "Au", "Au", "Cu", "Cu", "Cu", "Au", "Au", "Au", "Au", "Au", "Au", "Au", "Au", "Au", "Cu", "Cu", "Cu", "Au", "Au", "Au"], "cartesian_positions_angstrom": [[0.001, 2.08, -14.884], [1.972, 4.105, -14.874], [-2.898, 4.796, -14.815], [-5.384, 7.307, -14.846], [-0.797, 6.762, -14.713], [-3.372, 9.343, -14.755], [-0.36, 4.42, -13.429], [-3.172, 7.098, -13.314], [-2.267, 2.492, -13.431], [-5.789, 9.711, -13.392], [-7.72, 7.767, -13.393], [-1.204, 8.834, -12.944], [-2.596, 4.971, -11.953], [1.871, 4.017, -11.962], [-5.386, 7.334, -11.86], [-3.769, 9.511, -11.673], [-0.062, 2.044, -11.68], [-0.152, 6.462, -11.511], [-5.919, 9.971, -10.228], [1.924, 6.012, -10.062], [-2.2, 10.012, -9.841], [-1.834, 5.997, -9.795], [2.025, 3.964, -8.607], [-6.04, 8.078, -8.538], [-1.986, 3.944, -8.488], [-2.008, 8.018, -8.449], [3.977, 4.034, -7.118], [0.057, 3.97, -7.12], [-4.052, 8.034, -7.079], [-3.986, 3.994, -7.055], [0.002, 1.998, -5.663], [0.006, 5.979, -5.677], [-4.012, 6.019, -5.672], [-4.014, 10.047, -5.677], [-6.015, 6.015, -4.253], [2.005, 2.005, -4.253], [2.005, 6.015, -4.253], [-2.005, 6.015, -4.253], [-6.015, 8.019, -2.835], [2.005, 4.01, -2.835], [-2.005, 4.01, -2.835], [-2.005, 8.019, -2.835], [-4.01, 4.01, -1.418], [-4.01, 8.019, -1.418], [4.01, 4.01, -1.418], [0.0, 4.01, -1.418], [-4.01, 6.015, 0.0], [-4.01, 10.024, 0.0], [0.0, 2.005, 0.0], [0.0, 6.015, 0.0], [2.005, 6.015, 1.418], [-2.005, 6.015, 1.418], [-6.015, 6.015, 1.418], [2.005, 2.005, 1.418], [-2.005, 4.01, 2.835], [-2.005, 8.019, 2.835], [-6.015, 8.019, 2.835], [2.005, 4.01, 2.835], [4.01, 4.01, 4.253], [0.0, 4.01, 4.253], [0.0, 8.019, 4.253], [-4.01, 8.019, 4.253], [0.007, 2.005, 5.667], [0.002, 6.015, 5.668], [-4.008, 6.014, 5.671], [-4.019, 10.026, 5.667], [-2.013, 10.025, 7.078], [-2.002, 5.993, 7.089], [2.01, 6.0, 7.08], [2.005, 2.033, 7.1], [-6.046, 8.025, 8.494], [-1.997, 8.018, 8.499], [-1.962, 3.987, 8.509], [1.994, 4.029, 8.547], [-4.056, 8.084, 9.939], [0.047, 7.892, 9.98], [0.003, 0.111, 10.029], [-0.0, 3.928, 10.086], [-4.452, 10.096, 11.48], [-3.434, 5.995, 11.452], [-0.594, 5.96, 11.595], [-2.008, 8.632, 11.668], [0.371, 2.021, 11.734], [-5.689, 7.574, 12.015], [-2.219, 3.429, 12.003], [1.913, 4.527, 12.034], [-0.249, 4.184, 13.477], [-7.877, 7.856, 13.633], [-5.846, 9.87, 13.746], [-2.825, 7.134, 13.731], [-4.93, 5.025, 13.895], [-0.421, 6.586, 14.719], [-2.542, 4.62, 14.722], [-5.317, 7.414, 14.896], [1.832, 4.287, 15.03], [-3.31, 9.447, 14.972], [-0.167, 2.17, 15.08], [-7.71, 7.773, 16.453], [-2.416, 2.502, 16.56], [-4.974, 5.059, 16.504], [-5.692, 9.793, 16.444], [-0.425, 4.482, 16.591], [-2.958, 7.026, 16.392], [-3.351, 9.392, 17.953], [-5.362, 7.417, 17.912], [2.003, 4.095, 17.972], [0.015, 2.074, 17.998], [-0.722, 6.822, 18.02], [-2.739, 4.806, 18.031], [-5.702, 9.746, 19.414], [-0.311, 4.389, 19.489], [-3.08, 7.138, 19.506], [-7.672, 7.746, 19.438], [-2.308, 2.408, 19.477], [-5.085, 5.154, 19.541]]}}], "notes_on_the_results": {"notes": ["in 2 of its 3 cells the two crystals have mixed, so the interface isn't abrupt: the barrier there is that of the mixed layer found, and not of the contact's own crystal and face, and the interface energy includes the heat of that reaction, as far as this thin cell and short search let it go", "the search could add or remove atoms at the chemical potentials given, as if from a reservoir, and the interface energy includes what that gained; had the two crystals been their only source, with pure elements left over, the same cells would give 0.89 J/m², or less if those elements reacted in turn", "the calculated gap is 0.2 to 0.4 eV narrower than the measured one"]}, "run_times": ["structure search with the learned potential PET-MAD, 3 runs (115 to 145 atoms): 548 to 691 s each on 16 vCPUs (AMD EPYC).", "r²SCAN relaxation in our DFT code, 3 runs (115 to 145 atoms): 188 to 487 s each on 16 vCPUs (AMD EPYC, Intel Xeon).", "r²SCAN single point in our DFT code (116 atoms): 686 s on 16 vCPUs (AMD EPYC).", "r²SCAN single point in our DFT code (145 atoms): 430 s on 60 vCPUs (Intel Xeon).", "r²SCAN single point in our DFT code (115 atoms): 351 s on 16 vCPUs (Intel Xeon)."]}